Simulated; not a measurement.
{"material": "amorphous Si₆₁B₃₉ oxide", "nominal_atomic_percent": {"B": 13.9, "O": 64.35, "Si": 21.75}, "how_its_cells_were_made": "The learned potential PET-MAD-S 1.6 cooled 6 melts of about 101 atoms (starting temperature 4300 to 4500 K) at 120 K/ps, with its pressure corrected to DFT's, to 45% of their starting temperature, and then to 300 K in a few ps. VASP, in r²SCAN+rVV10 without spin, then relaxed each glass's atoms and volume at 0 K. Springs kept the hot anions from pairing. So fast a quench leaves more disorder than a real glass has, and the composition may really crystallise or unmix.", "caution": "Some of these results are doubtful; see the notes after them.", "cells": 6, "density": {"method": "The volume that VASP's r²SCAN+rVV10 gave after the learned potential's quench.", "known_error": "It was 4% from the measured density (root mean square) in 45 oxide glasses and dense films.", "g_per_cm3": 2.11}, "thermal_conductivity": {"method": "Calculated by the harmonic theory of Allen and Feldman, in r²SCAN+rVV10 without spin, by our plane-wave PAW DFT code. That relaxed each cell's atoms again at its volume, to 0.003 eV/Å, and found its force constants by perturbation theory, at 500 eV and Γ. They were interpolated to 4×4×4 wavevectors, with the long-ranged forces of the Born charges. A mode's diffusivity sums its couplings to the others by the heat flux, and we gave that sum's delta function a Gaussian's standard deviation of 1.6 to 1.7 meV, which is four spacings of the lower half of the modes. The modes have Bose–Einstein statistics, and the structure is frozen at every temperature. Anharmonicity, the long free paths of sound waves, any electrons' heat and a film's interfaces are left out.", "known_error": "It usually reads low, and it failed its check on films. For about 55 bulk oxide glasses at room temperature, it gave a median 0.8 of the measured value, and 0.65 to 1.1 for eight in ten. About a quarter of those were measured as diffusivities, which we multiplied by our own heat capacities. For 19 oxide and nitride films the median was 0.8 too, but that range was 0.5 to 1.6, and it predicted the changes between one laboratory's films no better than assuming none. In–Zn and In–Ga–Zn oxides read 0.45 to 0.75, and no oxide of Hf or Zr could be checked. Other temperatures are nearly unchecked, and the cold values can be much lower still, as Si₃N₄'s was at 100 K.", "numerical_tests": "In tests on three to fourteen oxide cells each, other k-points, a higher cutoff or HSE06 moved the value at 300 K by under 2%. Twice the atoms moved Al₂O₃'s by 2%, and SiO₂'s by −1 ± 8%. VASP's force constants, with our own sum, agreed within 3% in two cells.", "at_300_k_w_per_m_k": 0.8, "its_standard_error_over_the_cells": 0.03, "by_cell_at_300_k_w_per_m_k": {"1": 0.887, "2": 0.86, "3": 0.802, "4": 0.815, "5": 0.714, "6": 0.722}, "thermal_diffusivity_at_300_k_mm2_per_s": 0.485, "by_temperature_w_per_m_k": {"100 K": 0.409, "150 K": 0.555, "200 K": 0.66, "250 K": 0.739, "300 K": 0.8, "400 K": 0.888, "500 K": 0.948, "600 K": 0.989}}, "minimum_thermal_conductivity": {"method": "Cahill and Pohl's formula, for comparison, with the speeds of sound from Voigt's averages of VASP's r²SCAN+rVV10 elastic constants. For those a learned potential proposed how the ions follow a strain.", "known_error": "For about 75 oxides and nitrides, the value at 300 K was a median 1.0 times the measured one, and 0.7 to 1.6 for eight in ten. Such cells' Young's moduli average about a fifth under the measured ones, so the speeds are probably a tenth low.", "longitudinal_and_transverse_speeds_km_per_s": [5.15, 2.97], "at_300_k_w_per_m_k": 0.95, "at_high_temperature_w_per_m_k": 1.1}, "thermodynamics": {"method": "Our harmonic sums over the same r²SCAN+rVV10 modes of our DFT code, at constant volume.", "known_error": "They weren't checked against measurements. They leave out anharmonicity, expansion, the glass transition and the configurational entropy.", "heat_capacity_j_per_g_k": {"100 K": 0.291, "150 K": 0.44, "200 K": 0.57, "250 K": 0.682, "300 K": 0.779, "400 K": 0.934, "500 K": 1.04, "600 K": 1.12}, "vibrational_entropy_at_300_k_j_per_k_and_mole_of_atoms": 14.0, "zero_point_energy_mev_per_atom": 114.0}, "vibrations": {"method": "Our sums over the same harmonic r²SCAN+rVV10 modes and Allen–Feldman diffusivities of our DFT code, with the cells pooled. A participation ratio is 1 where all atoms share a mode's energy equally.", "known_error": "They weren't checked against measurements. In four cells of various glasses, VASP's wavenumbers agreed within about 5 cm⁻¹ (root mean square). So small a cell describes the lowest band poorly, and overstates a localised mode's participation ratio.", "columns": ["per cent of the modes", "their mean diffusivity in mm²/s", "per cent of the conductivity at 300 K", "their mean participation ratio at Γ", "per cent of the infrared intensity at Γ, by the Born charges of every cell"], "by_wavenumber_per_cm": {"0 to 100": [7.6, 0.794, 22.0, 0.44, 0.0], "100 to 200": [10.6, 0.69, 25.8, 0.44, 0.1], "200 to 300": [9.9, 0.554, 17.9, 0.44, 0.4], "300 to 400": [11.0, 0.431, 13.9, 0.44, 2.4], "400 to 500": [10.3, 0.315, 8.3, 0.41, 6.4], "500 to 600": [5.5, 0.26, 3.0, 0.35, 2.9], "600 to 700": [7.6, 0.27, 3.5, 0.25, 3.4], "700 to 800": [5.4, 0.35, 2.6, 0.32, 2.4], "800 to 900": [5.0, 0.16, 0.9, 0.21, 3.9], "900 to 1000": [5.0, 0.1, 0.4, 0.17, 6.4], "1000 to 1100": [5.6, 0.138, 0.5, 0.14, 22.4], "1100 to 1200": [6.1, 0.224, 0.6, 0.16, 15.4], "1200 to 1300": [2.3, 0.084, 0.1, 0.09, 4.9], "1300 to 1400": [4.6, 0.255, 0.3, 0.13, 19.5], "1400 to 1500": [3.5, 0.348, 0.2, 0.13, 9.0], "1500 to 1600": [0.1, 0.254, 0.0, 0.04, 0.2], "2000 to 2100": [0.1, 0.022, 0.0, 0.02, 0.4]}}, "dielectric_response": {"method": "Perturbation theory in r²SCAN+rVV10 by our DFT code, on a shifted 2×2×2 mesh, with the ions' part from the harmonic modes at Γ. One soft mode can dominate that part in a cell, so these are medians over every cell.", "known_error": "These weren't themselves checked against measurements. In 356 oxide cells both constants were a median 2% above those of a method in VASP, whose static constant erred by about 25% against measured oxides. That one was 1.6 to 1.8 times too high for five of nine films with much La or Zr, and only 0.4 to 0.6 of the four highest measured constants, those of Nb₂O₅, SrTa₂O₆, LaLuO₃ and a bismuth borate.", "electronic_dielectric_constant": 2.15, "static_dielectric_constant": 3.71, "mean_born_charges_e": {"B": 2.27, "O": -1.59, "Si": 3.25}}, "notes_on_the_results": {"caution": ["In these cells, as last relaxed in r²SCAN+rVV10 by our DFT code, boron has only two neighbours within 2 Å at 2 of 84 sites. The learned potential's fast quench often leaves such atoms, which a real glass needn't have. In r²SCAN+rVV10, cells with them typically have a harmonic mode at 1,800 to 2,100 cm⁻¹, which cells without them lack."]}, "run_times": ["r²SCAN+rVV10 relaxation, perturbation theory with a field and Allen–Feldman sums in our DFT code, 6 runs (101 atoms): 289 to 473 s each on 16 vCPUs (AMD EPYC)."]}